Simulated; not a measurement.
{"formula": "Zr2Pt", "space_group": "I4/mcm", "property": "electric field gradients and quadrupole couplings", "method": {"name": "r²SCAN", "program": "dft", "known_error": "These runs use's own PAW data, which differ from the ground state's."}, "notes": ["The gradients are for atoms at rest. Vzz is the tensor's principal value of largest size. A coupling is the size of eQVzz/h, for the isotope's tabulated quadrupole moment Q (Stone, IAEA, INDC(NDS)-0833, 2021).", "Spin–orbit coupling is left out, which can move the gradients at and beside Pt. In our tests it moved some heavy elements' by next to nothing, and Bi's in Bi₂Se₃ by over half.", "We haven't compared a gradient at Pt with measurement, so the known error doesn't cover it."], "caution": "Some of these results are doubtful; see the notes after them.", "structure": {"cell": {"a": 6.659, "c": 5.494}, "sites": [["Zr", "8h", 0.1601, 0.6601, 0], ["Pt", "4a", 0, 0, 0.25]], "relaxed_in": "r²SCAN", "starting_structure": "a calculated one from the Alexandria database"}, "values": {"sites": {"Zr": {"Vzz_1e21_V_per_m2": 7.98, "asymmetry": 0.72, "isotope": "91Zr", "quadrupole_coupling_size_MHz": 34.0, "highest_NQR_line_MHz": 9.42}, "Pt": {"Vzz_1e21_V_per_m2": -12.1, "asymmetry": 0.0, "Vzz_axis": "along c (towards a neighbouring Pt)"}}}, "ground_state": {"method": "r²SCAN", "program": "dft", "energy_above_hull_meV_per_atom": 0, "magnetic_order": "none"}, "notes_on_the_results": {"notes": ["By Löwdin's projections in the DFT code, Pt's d orbitals hold 8.87 electrons, and dxy + dx²−y² − (dxz + dyz)/2 − dz² is +0.07, with z along the axis of Vzz. These counts move charge from anions to cations, so they compare only between sites with like neighbours, and to about 0.03 electron. A positive imbalance makes Vzz more positive, but uneven p orbitals, which aren't counted, often outweigh it.", "The gradient at Pt is what is left of large parts that cancel.", "At Zr, a coarser mesh of k-points may change the gradient by up to a quarter, or by 0.04 × 10²¹ V/m² where it is small.", "The remaining notes are on the crystal's structure and ground state.", "Learned potentials relaxed some other structures of this formula and put them higher, and DFT didn't calculate them, so one may still be lower."]}, "run_times": {"this_property": ["r²SCAN single point with electric field gradients (6 atoms, 15×15×15 k-mesh): 80 s on 4 vCPUs (Intel Xeon).", "r²SCAN single point with electric field gradients on a coarser k-mesh as a check (6 atoms, 1,536 k-points): 27 s on 4 vCPUs (Intel Xeon).", "r²SCAN single point (6 atoms, 9×9×9 k-mesh): 12 s on 4 vCPUs (AMD EPYC).", "Together these used 7.9 vCPU-minutes."]}}